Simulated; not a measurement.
{"formula": "InVO4", "space_group": "Cmcm", "property": "point defect", "of": {"defect": "V on In's site"}, "method": {"name": "DD-RSH-CAM supercell at one k-point, with the atoms held where r²SCAN left them after a search in PBEsol, and corrected for its size", "program": "VASP 6.6.1, with our DFT code for the band gap and the permittivities, and pydefect 0.10.1 for the correction", "known_error": "This sort of defect wasn't checked systematically, but donors' levels deeper than 0.1 eV were 0.4 eV from measured ones on average, and anion vacancies' 0.2 eV."}, "notes": ["Charges from +2 to −4 were calculated, in a supercell of 72 atoms whose images lie 9.6 Å apart. There, at one mean-value k-point, away from Γ, VASP relaxed 34 defect structures with PBEsol, and then, with r²SCAN, the best at each charge that the defect held. A relaxation stops, often at its first step in the second functional, once it is predicted to gain under 4 meV more in the first or 8 meV in the second, and that gain is counted. One that runs out of steps may have up to 50 meV left. The size correction (after Kumagai and Oba) uses a static permittivity of 7.9 to 10.8 by axis.", "The remaining notes are on the crystal's structure and ground state.", "In our tests on thirteen oxides of pentavalent V, the gap in r²SCAN was from 13% narrower than the measured one to 30% wider, and more often wider."], "caution": "Some of these results are doubtful; see the notes after them.", "structure": {"cell": {"a": 5.745, "b": 8.523, "c": 6.645}, "sites": [["In", "4a", 0, 0, 0], ["V", "4c", 0, 0.3599, 0.25], ["O", "8f", 0, 0.248, 0.0458], ["O", "8g", 0.2431, 0.9752, 0.25]], "relaxed_in": "r²SCAN", "starting_structure": "a measured one from the Crystallography Open Database"}, "values": {"stable_charges": null, "transition_levels": null}, "ground_state": {"method": "r²SCAN", "program": "our DFT code", "energy_above_hull_meV_per_atom": 0, "magnetic_order": "none"}, "notes_on_the_results": {"notes": ["VASP then ran DD-RSH-CAM on five of the defect's structures and on the perfect cell, with the atoms held. Those are the states that were stable in r²SCAN or might become so, and the hybrid hasn't tested any other charge. The valence-band top is the perfect cell's highest level, moved by r²SCAN's step from its k-point to the true top, and the gap of 6.4 eV is DD-RSH-CAM's by our DFT code. DD-RSH-CAM's share of exact exchange falls from 100% at short range to 26% at long range, which is the inverse of the crystal's electronic permittivity, and is half way between at 0.4 Å. Where a band edge is made of d levels whose shell isn't full, DD-RSH-CAM's gap can be far too wide: by 1 to 3 eV in the monoxides from MnO to NiO (Liu et al., 2020, J. Phys.: Condens. Matter 32, 015502). In our tests it is 0.7 eV too wide in TiO₂, whose shell is empty, and in LiCoO₂, whose cobalt has no moment, it is 6.5 eV where HSE06 gives 4.2.", "Its levels in DD-RSH-CAM aren't settled, since not every run finished soundly.", "Counting from the valence-band top, the study from r²SCAN's energies, in HSE06's gap of 4.7 eV, has (+2/+1) at 1.29 eV; (+1/0) at 2.53 eV; (0/−1) at 3.79 eV. That puts (+2/+1) 3.42 eV, (+1/0) 2.19 eV and (0/−1) 0.92 eV below HSE06's conduction-band bottom.", "These further numbers aren't settled. By DD-RSH-CAM's own states, at +2, +1, 0 and −1, (+2/+1) lies 0.67 eV above the valence-band top, (+1/0) lies 2.16 eV above the valence-band top and (0/−1) lies 0.82 eV below the conduction-band bottom."]}, "run_times": {"this_property": ["Our DFT code, r²SCAN DFPT permittivity and Born charges with their ground state (12 atoms, 60 k-points, further k-points of its own for the field's response): 8 s on 16 vCPUs (AMD EPYC).", "Our DFT code, RPA@r²SCAN dielectric matrix at one q-point with its ground state (12 atoms, 4 k-points, 679 empty bands, 150 eV screening cutoff): 9 s on 16 vCPUs (AMD EPYC).", "Our DFT code, DD-RSH-CAM single point (12 atoms, 45 k-points): 27 s on 16 vCPUs (AMD EPYC).", "Our DFT code, DD-RSH-CAM's screened stand-in single point with band energies (12 atoms, 45 k-points, bands at 1 k-point): 42 s on 16 vCPUs (AMD EPYC).", "Our DFT code, r²SCAN single point (12 atoms, 60 k-points): 9 s on 4 vCPUs (Intel Xeon Platinum 8375C).", "Our DFT code, HSE06 single point with band energies (12 atoms, 45 k-points, bands at 1 k-point): 47 s on 16 vCPUs (Intel Xeon).", "Our DFT code, r²SCAN single point with band energies (12 atoms, 180 k-points, bands at 4 k-points): 18 s on 4 vCPUs (Intel Xeon).", "Our DFT code, r²SCAN DFPT Γ-point phonons, permittivity and Born charges with their ground state (12 atoms, 60 k-points, further k-points of its own for the field's response): 28 s on 16 vCPUs (AMD EPYC).", "pydefect, finite-size charge corrections, 34 runs: 2 to 3 s each on 4 vCPUs, summing to 86 s.", "Its runs, timed or not, include those on the perfect crystal, and the semilocal search for the defect's structures."]}}